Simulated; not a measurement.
{"formula": "BaAu5Si2", "space_group": "Pnma", "property": "Mössbauer parameters", "of": {"nucleus": "197Au"}, "method": {"name": "r²SCAN", "program": "dft", "known_error": "Those of linear gold(I) were 11 to 38% too small, and those of square-planar gold(III) up to 1.9 mm/s off, most of all where the measured one is near zero."}, "notes": ["Spin–orbit coupling is left out, which can move the gradients at and beside Au. In our tests it moved some heavy elements' by next to nothing, and Bi's in Bi₂Se₃ by over half.", "Where the asymmetry is near 1, the signs and Vzz's axis say little.", "The line was fitted to shifts from −1.47 to +2.45 mm/s, so one outside that range may be further off."], "structure": {"cell": {"a": 8.974, "b": 6.929, "c": 10.781}, "sites": [["Ba", "4c", 0.2076, 0.25, 0.1007], ["Au", "4c", 0.3395, 0.25, 0.6579], ["Au", "8d", 0.0808, 0.0451, 0.3898], ["Au", "8d", 0.1108, 0.0374, 0.8243], ["Si", "4c", 0.064, 0.25, 0.6276], ["Si", "4c", 0.3112, 0.25, 0.4345]], "relaxed_in": "r²SCAN", "starting_structure": "a calculated one from the Materials Cloud three-dimensional crystals database, as copied in the data set Massive Atomic Diversity"}, "values": {"sites": {"Au1": {"isomer_shift_mm_per_s": null, "quadrupole_splitting_mm_per_s": 2.55, "Vzz_1e21_V_per_m2": 21.3, "asymmetry": 0.91, "Vzz_axis": "along b"}, "Au2": {"isomer_shift_mm_per_s": null, "quadrupole_splitting_mm_per_s": -3.26, "Vzz_1e21_V_per_m2": -29.7, "asymmetry": 0.47, "Vzz_axis": "towards a neighbouring Si"}, "Au3": {"isomer_shift_mm_per_s": null, "quadrupole_splitting_mm_per_s": -3.32, "Vzz_1e21_V_per_m2": -30.2, "asymmetry": 0.48, "Vzz_axis": "towards a neighbouring Si"}}}, "ground_state": {"method": "r²SCAN", "program": "dft", "energy_above_hull_meV_per_atom": 0, "magnetic_order": "none"}, "notes_on_the_results": {"notes": ["The parameters are for atoms at rest. Velocities are for the γ ray of 77.3 keV. The splitting has the sign of eQVzz, for the ground level's tabulated quadrupole moment Q of +547 mb (Stone, IAEA, INDC(NDS)-0833, 2021). A site's number counts its element's sites in the structure's order.", "At Au1 the isomer shift comes out as +3.28 mm/s.", "At Au2 the isomer shift comes out as +2.81 mm/s.", "At Au3 the isomer shift comes out as +3.24 mm/s.", "By Löwdin's projections in the DFT code, Au1's d orbitals hold 9.63 electrons, and dxy + dx²−y² − (dxz + dyz)/2 − dz² is −0.12, with z along the axis of Vzz; Au2's d orbitals hold 9.65 electrons, and dxy + dx²−y² − (dxz + dyz)/2 − dz² is +0.13, with z along the axis of Vzz; Au3's d orbitals hold 9.67 electrons, and dxy + dx²−y² − (dxz + dyz)/2 − dz² is +0.11, with z along the axis of Vzz. These counts move charge from anions to cations, so they compare only between sites with like neighbours, and to about 0.03 electron. A positive imbalance makes Vzz more positive, but uneven p orbitals, which aren't counted, often outweigh it.", "The isomer shift is against a source in Pt, from the density at the nucleus by a straight line that is fitted to the measured shifts of 12 sites. It misses those by nearly a fifth of their range, so the shift isn't given as a value."]}, "run_times": {"this_property": ["r²SCAN single point with electric field gradients (32 atoms, 160 k-points): 2.2 min on 4 vCPUs (Intel Xeon).", "r²SCAN single point with electric field gradients on a coarser k-mesh as a check (32 atoms, 72 k-points): 2.4 min on 4 vCPUs (Intel Xeon).", "r²SCAN single point (32 atoms, 144 k-points): 63 s on 16 vCPUs (AMD EPYC).", "Together these used 35 vCPU-minutes."]}}